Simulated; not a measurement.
{"formula": "Sr8CuAg2", "space_group": "Cm", "property": "Bader charges", "method": {"name": "r²SCAN, with Bader's analysis of the density", "program": "our DFT code", "known_error": "In our tests on over 100 crystals, our DFT code's and VASP's mean charges of an element differed by 0.01 e in the median, and by about 0.3 e at most, in perchlorates, where our DFT code's match a calculation with all the electrons."}, "notes": ["Sites are numbered by element in the order of the structure's list, and are given only where an element's atoms differ by 0.05 e or more.", "A Bader charge is not an oxidation state: in a salt it's usually smaller, and in an alloy it also counts how the atoms share the space.", "Our own script averages the atoms' charges, and gives any maximum of the density on a bond between two like atoms of a non-metal or metalloid to those atoms.", "The remaining notes are on the crystal's structure and ground state.", "r²SCAN can give a metal moments that are too large, or that the real one lacks, and can choose the wrong order."], "caution": "Some of these results are doubtful; see the notes after them.", "structure": {"cell": {"a": 9.689, "b": 14.136, "c": 7.154, "beta": 108.74}, "sites": [["Sr", "2a", 0, 0, 0], ["Sr", "2a", 0.2801, 0, 0.616], ["Sr", "4b", 0.1363, 0.3015, 0.792], ["Sr", "4b", 0.3482, 0.3693, 0.4003], ["Sr", "4b", 0.43, 0.1336, 0.1812], ["Cu", "2a", 0.6475, 0, 0.0345], ["Ag", "4b", 0.1472, 0.1849, 0.3201]], "relaxed_in": "r²SCAN", "starting_structure": "a calculated one from the Alexandria database"}, "values": {"mean_charges_e": null}, "ground_state": {"method": "r²SCAN", "program": "our DFT code", "energy_above_hull_meV_per_atom": 95, "magnetic_order": "ferromagnetic", "kind_of_order_is_decided_in_this_method": false}, "notes_on_the_results": {"notes": ["A run for this analysis departs from the ground state's: a moment differs by 0.66 μB. So one of the two isn't converged, or they are in different states. For that reason its figures, which follow, don't count as the crystal's values.", "Bader charges, in e, as each element's mean: Sr +0.87, Cu −2.29 and Ag −2.35.", "Where an element's atoms differ, their charges by site are: Sr1 +1.07, Sr2 +1.06, Sr3 +0.93, Sr4 +0.70 and Sr5 +0.80.", "The atoms' regions have mean volumes, in Å³, of: Sr 35.1, Cu 57.6 and Ag 62.7.", "The remaining notes are on the crystal's structure and ground state.", "The magnetic order is undecided, since no order with opposed spins was tried."]}, "run_times": {"this_property": ["Our DFT code, r²SCAN single point with Bader charges, 2 runs (11 atoms, 200 k-points, spin-polarised): 11 to 15 min each on 16 vCPUs."]}}